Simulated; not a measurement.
{"title": "A matched pair for the selective deposition of HfO₂: HfCl₄, with pyrrole as the inhibitor, on W(110) and on SiO₂", "precursor": "HfCl₄ [hafnium tetrachloride]", "inhibitor": "pyrrole", "co-reactant": "H₂O [water]", "series": ["Selective deposition: HfCl₄ [hafnium tetrachloride], after each inhibitor, on two surfaces. The first is bare W(110), and the second is amorphous SiO₂ with 4.1 OH per nm²"], "method": "Plane-wave PAW DFT, on periodic slabs. Learned potentials quenched any glass and proposed the poses and paths, and r²SCAN+rVV10 refined the lowest, so it gives the structures, bond lengths and charges. The other functionals' energies are single points on those structures, with hybrids only where the slab has a gap. A lower pose or path may exist, and only a few sorts of first reaction were searched. On a layer those were up to three sorts at what is left of the surface, and one attack on the inhibitor.", "known_errors": "Such calculations failed our test of whether they predict a measured selectivity. A kinetic rule, which we fixed beforehand, turned their energies into a call of growth on one surface, on the other, or with no selectivity. It was right for 22 of 50 published cases (44%), where always saying “no selectivity” is right for 25. Of the 25 selective cases it got 6 and had 3 backwards, and it called 9 of the other 25 selective. Where all the functionals agreed it was right for 19 of 38. On 24 further cases it got 11, as does that same guess. This tests the slabs, the energies and that rule together, and says nothing of any one energy's accuracy. The simpler comparisons of rates that are given here weren't tested themselves, and neither they nor the methods' agreement should be read as a forecast of whether or where a film grows. Each surface is one small, ideal patch, which is taken to stay as it is. A rate is that of the most reactive site that was found, however scarce, so a face with few such sites can seem as reactive as one with many. Steps, grain boundaries, dirt, later reactions, the precursor's decomposition in the gas and the growth of nuclei are left out, so a ratio of first steps' rates isn't a film's selectivity. This method's transition states missed our check against measurements: r²SCAN+rVV10 put 18 of 19, mostly of small molecules on silicon and metals, lower against the gas than experiments do, and was off by 0.38 eV on average (76% of their mean size, or 3.7 decades in a rate at 250 °C), and rev-vdW-DF2 by 0.30 eV (59%). A second check judged r²SCAN+rVV10's mean errors by pass marks that we fixed beforehand. Its measurements are mostly of small molecules, and its desorptions mostly of weakly bound ones, near 200 K. The 55 free-energy barriers to desorption from metals were 22% off, mostly too high, which passes, but is no better than guessing one value for all (rev-vdW-DF2 was 30% off, mostly too low, and misses). Without Au and Ag r²SCAN+rVV10's error is 32%, which would miss. The 31 on bare oxides and graphite were 18% off, which passes (rev-vdW-DF2 was 29% off, and misses). The 20 prefactors of desorption were 1.5 decades off, mostly too high, which only just passes, but is no better than guessing one value for all. The 16 free-energy barriers to a first reaction on metals were 26% off, mostly too low, which misses (rev-vdW-DF2 was 26% off, mostly too low, and misses). The 14 free-energy barriers to a layer's decomposition on metals were 51% off, mostly too high, which misses, and is no better than guessing one value for all (rev-vdW-DF2 was 50% off, and misses). The worst was four times too high, in a perfect layer that left its fragments no free site, and 3 more layers gave no value. The 10 chances that a precursor reacts at a collision were 4.2 decades off, too high in 8, which misses, and is no better than guessing one value for all (rev-vdW-DF2 was 4.0 decades off, too high in 8, and misses). About half of those references are our estimates from the dose that saturates a face, whereas the calculation is for its best site. The 12 chances that H₂ or CH₄ reacts at a collision with a metal were 1.6 decades off, too high in 12, which passes (rev-vdW-DF2 was 1.0 decades off, too high in 10, and passes). The 43 full layers' densities were 27% off, which misses. On metals the outcome was right for 42 of 43 molecules that react on heating, and 18 of 27 that leave whole, which misses. Another 5 of its slowest cases hadn't ended. No rate was checked for a precursor of Mo, Ru or Hf, on a native oxide, or for any precursor on a layer. The SiO₂ slab isn't in its lowest form. The values here count from the slab as it was prepared, unless they say otherwise.", "definitions": "Energies are electronic ones, in eV, with no zero-point term. A binding energy, a top and a reaction energy count from the surface and the molecule apart, and are negative where they lie lower. A reaction's top is its highest saddle, or what stands in for one, and its products may lie higher still. Its barrier is that top above the whole molecule's bound state, as it's given. No barrier was searched between that state and the gas or a path's start, so the desorption barrier is taken as the binding's size. A reaction's values are those of the site where its path was followed, and its product may lie lower at another. A table of the fastest reaction's rates takes each method's own fastest at each temperature. But on a layer each reaction's way in from the gas was followed too, and gives the top where it's the harder step. A layer's loss counts from the intact layer, with any co-reactant apart. It's that of one of the better-held molecules, so a weaker one may go sooner, and the last ones later. A method that has no value for it is given r²SCAN+rVV10's in the fates. Those and the uptakes are a freshly dosed layer's, before any co-reactant. A star marks what is bound to the surface, and ·H a molecule or ligand that has taken up a hydrogen.", "rates": {"about": "Rates are by transition-state theory, from each named method's energies on r²SCAN+rVV10's structures, with a value for each temperature. The spread is the range of the methods' logarithms. rev-vdW-DF2 and optB88-vdW are close kin, so their agreement shows little. Gases are ideal, with their translation, rigid rotation, symmetry number and spin. Calculated vibrations are r²SCAN+rVV10's harmonic ones, of the whole molecule and of the surface's light atoms that it engages. A small imaginary one counts as real, and any under 50 cm⁻¹ is raised to that. Vibrations from the clean face are r²SCAN+rVV10's harmonic ones for the same sort of state without the inhibitor, so they leave out any entropy that crowding takes. Estimated vibrations come from a rule of ours, which turns a gas's rigid motions into soft vibrations and is fitted to calculated ones, so their prefactors are only typical ones. On 919 calculated states, most of them outside that fit, it misses the free energy's thermal part by 12% on average (about 13-fold in a rate at 280 °C), and by far more with bulky ligands, so it's shifted to match a like calculated state where there is one. Every site is taken to cover 0.2 nm², to match the calculated one, to ignore its neighbours and to trap each molecule that strikes it while it's empty. Desorption follows from that by detailed balance. “At once” marks a constant over kT/h, about 10¹³ s⁻¹, where this theory fails and no spread is given. A reaction's rate is how fast an unreacted site is converted for good, if that were its only reaction. A product can fall back until its by-product leaves, or until a further step uses it up, which is assumed to take a second. Only the time that a site spends unreacted is counted, so a rate can exceed that step's. A layer's group that leaves as a molecule counts as lost only once it's in the gas. An H atom that splits off an arriving molecule on a metal is assumed not to return. The rate includes the wait for a molecule, so it can't exceed the collisions, and methods that all reach that limit may still differ on the barrier. Tunnelling, other conformers and a weakly bound molecule's free gliding are left out, so the spread isn't the whole error. These are single steps on an ideal face, and not rates of growth.", "celsius": [150, 250, 350], "pressures_Pa": {"precursor": 10, "inhibitor": 100, "co-reactant": 100}}, "surfaces": {"W(110)": {"is": "bare W(110)", "work_function_eV": {"r²SCAN+rVV10": 4.99}}, "SiO₂": {"is": "amorphous SiO₂ with 4.1 OH per nm²", "note": "This is one patch of 1.5 nm² of one glass, whose sites differ from each other and from other patches'. It has strained small rings, and hollows about 5 Å deep.", "slab's_band_edges_from_the_vacuum_eV": {"r²SCAN+rVV10": {"highest_filled": -8.15, "lowest_empty": -1.93}, "HSE06-D3(BJ)": {"highest_filled": -9.09, "lowest_empty": -1.75}}}}, "precursor_on_the_clean_surfaces": {"W(110)": {"cell": "1.13 nm², 64 atoms before the gas, 3×3 k-points and 510 eV", "whole_molecule": {"held_by": "4 bonds between its Hf and the face's W and 3 bonds between its Cl and the face's W", "shortest_distances_Å": {"its Hf to the face's W": 2.76, "its Cl to the face's W": 2.51}, "its_most_stretched_bond": "Hf–Cl, by 10%", "bader_charge_of_the_bound_molecule_e": -0.65, "binding_energy_eV": {"r²SCAN+rVV10": -3.09, "rev-vdW-DF2": -2.74, "optB88-vdW": -2.7, "spread": "0.39 eV (13%)"}, "vibrations": "calculated", "desorption": {"log10_prefactor_per_second_at_250_C": 17.4, "log10_rate_constant_per_second": {"r²SCAN+rVV10": [-18.1, -11.3, -6.7], "rev-vdW-DF2": [-14.0, -8.0, -3.9], "optB88-vdW": [-13.5, -7.6, -3.6], "spread": [4.6, 3.7, 3.1]}}}, "fastest_reaction_by_r²SCAN+rVV10_at_250_C": {"equation": "HfCl₄ → HfCl₃* + Cl*", "doubts": ["Some of these results are doubtful; see the notes after them."], "sort": "scission of its Hf–Cl bond", "lengths_at_its_top_Å": {"Hf–Cl, parting": 3.27}, "bader_charge_of_the_gas's_atoms_at_its_end_e": -1.16, "barrier_eV": {"r²SCAN+rVV10": 0.07, "rev-vdW-DF2": 0.12, "optB88-vdW": 0.26, "spread": "0.19 eV"}, "top_eV": {"r²SCAN+rVV10": -3.02, "rev-vdW-DF2": -2.62, "optB88-vdW": -2.44, "spread": "0.58 eV (19%)"}, "reaction_energy_eV": {"rev-vdW-DF2": -2.66, "optB88-vdW": -2.48}, "vibrations": "calculated", "log10_prefactor_per_second_at_250_C": 12.2, "notes_on_the_results": {"doubts": ["By r²SCAN+rVV10 at 250 °C its product mostly falls back, so its rate rests on the assumed further step, and would be higher if that is quicker, as when its parts move apart on the metal or one of them desorbs."]}}, "log10_rate_of_the_fastest_reaction_per_site_per_second": {"r²SCAN+rVV10": [-0.8, -0.7, -0.6], "rev-vdW-DF2": [-1.3, -1.1, -1.0], "optB88-vdW": [-3.1, -2.6, -2.2], "spread": [2.3, 1.9, 1.6]}}, "SiO₂": {"cell": "1.45 nm², 101 atoms before the gas, 1×1 k-points and 540 eV", "whole_molecule": {"held_by": "2 bonds between its Hf and the face's O and 2 hydrogen bonds between its Cl and the face's H", "shortest_distances_Å": {"its Hf to the face's O": 2.32, "its Cl to the face's H": 2.36}, "its_most_stretched_bond": "Hf–Cl, by 6%", "bader_charge_of_the_bound_molecule_e": -0.04, "binding_energy_eV": {"r²SCAN+rVV10": -1.32, "rev-vdW-DF2": -1.03, "optB88-vdW": -1.28, "HSE06-D3(BJ)": -1.36, "ωB97M-V": -1.44, "spread": "0.41 eV (31%)"}, "vibrations": "calculated", "desorption": {"log10_prefactor_per_second_at_250_C": 17.4, "log10_rate_constant_per_second": {"r²SCAN+rVV10": [3.0, 5.7, 7.6], "rev-vdW-DF2": [6.4, 8.5, 9.9], "optB88-vdW": [3.5, 6.2, 8.0], "HSE06-D3(BJ)": [2.5, 5.4, 7.3], "ωB97M-V": [1.6, 4.6, 6.7], "spread": [4.8, 3.9, 3.2]}}}, "fastest_reaction_by_r²SCAN+rVV10_at_250_C": {"equation": "O–H* + HfCl₄ → O–HfCl₃* + HCl", "sort": "exchange of its Cl with the face's O–H", "lengths_at_its_top_Å": {"O–H, parting": 1.39, "H–Cl, forming": 1.43, "Hf–O, forming": 2.1}, "barrier_eV": {"r²SCAN+rVV10": 0.59, "rev-vdW-DF2": 0.57, "optB88-vdW": 0.59, "HSE06-D3(BJ)": 0.63, "ωB97M-V": 0.72, "spread": "0.15 eV (25%)"}, "top_eV": {"r²SCAN+rVV10": -0.73, "rev-vdW-DF2": -0.47, "optB88-vdW": -0.69, "HSE06-D3(BJ)": -0.73, "ωB97M-V": -0.72, "spread": "0.26 eV (36%)"}, "reaction_energy_with_the_by_product_in_the_gas_eV": {"r²SCAN+rVV10": -0.56, "rev-vdW-DF2": -0.43, "optB88-vdW": -0.59, "HSE06-D3(BJ)": -0.66, "ωB97M-V": -0.67, "spread": "0.24 eV (43%)"}, "desorption_barrier_of_the_by_product_eV": {"r²SCAN+rVV10": 0.5, "rev-vdW-DF2": 0.4, "optB88-vdW": 0.49, "HSE06-D3(BJ)": 0.43, "ωB97M-V": 0.49, "spread": "0.10 eV (20%)"}, "vibrations": "calculated", "log10_prefactor_per_second_at_250_C": 12.5}, "log10_rate_of_the_fastest_reaction_per_site_per_second": {"r²SCAN+rVV10": [4.2, 4.1, 4.0], "rev-vdW-DF2": [4.1, 3.7, 3.1], "optB88-vdW": [4.2, 4.1, 4.0], "HSE06-D3(BJ)": [4.2, 4.1, 4.0], "ωB97M-V": [4.1, 4.1, 4.0], "spread": [0.1, 0.4, 0.9]}}}, "inhibitor_on_the_clean_surfaces": {"W(110)": {"cell": "1.13 nm², 64 atoms before the gas, 3×3 k-points and 510 eV", "whole_molecule": {"held_by": "6 bonds between its C and the face's W and 1 bond between its N and the face's W", "shortest_distances_Å": {"its C to the face's W": 2.19, "its N to the face's W": 2.21}, "its_most_stretched_bond": "C–C, by 9%", "bader_charge_of_the_bound_molecule_e": -1.1, "binding_energy_eV": {"r²SCAN+rVV10": -2.74, "rev-vdW-DF2": -2.37, "optB88-vdW": -2.19, "spread": "0.55 eV (20%)"}, "vibrations": "calculated", "desorption": {"log10_prefactor_per_second_at_250_C": 18.7, "log10_rate_constant_per_second": {"r²SCAN+rVV10": [-13.8, -7.6, -3.4], "rev-vdW-DF2": [-9.3, -4.0, -0.3], "optB88-vdW": [-7.2, -2.2, 1.1], "spread": [6.6, 5.4, 4.5]}}}, "fastest_reaction_by_r²SCAN+rVV10_at_250_C": {"equation": "pyrrole → C₄H₄N* + H*, by C–H scission", "doubts": ["Some of these results are doubtful; see the notes after them."], "sort": "scission of one of its C–H bonds", "lengths_at_its_top_Å": {"C–H, parting": 1.55}, "bader_charge_of_the_gas's_atoms_at_its_end_e": -1.67, "barrier_eV": {"r²SCAN+rVV10": 0.87, "rev-vdW-DF2": 0.87, "optB88-vdW": 0.93, "spread": "0.06 eV (7%)"}, "top_eV": {"r²SCAN+rVV10": -1.87, "rev-vdW-DF2": -1.5, "optB88-vdW": -1.26, "spread": "0.61 eV (33%)"}, "reaction_energy_eV": {"r²SCAN+rVV10": -3.11, "rev-vdW-DF2": -2.62, "optB88-vdW": -2.41, "spread": "0.70 eV (23%)"}, "vibrations": "calculated", "log10_prefactor_per_second_at_250_C": 13.7, "notes_on_the_results": {"doubts": ["By r²SCAN+rVV10 at 250 °C its H could return within a second, so its rate holds only if that H is carried off."]}}, "log10_rate_of_the_fastest_reaction_per_site_per_second": {"r²SCAN+rVV10": [4.9, 5.4, 5.4], "rev-vdW-DF2": [4.9, 5.4, 5.4], "optB88-vdW": [4.2, 5.3, 5.4], "spread": [0.7, 0.1, 0.0]}, "other_reactions": [{"equation": "pyrrole → NC₄H₄* + H*, by N–H scission", "r²SCAN+rVV10": {"top_eV": -1.78, "reaction_energy_eV": -3.09}}]}, "SiO₂": {"cell": "1.45 nm², 101 atoms before the gas, 1×1 k-points and 540 eV", "whole_molecule": {"held_by": "1 hydrogen bond between its H and the face's O", "shortest_distances_Å": {"its H to the face's O": 1.99}, "bader_charge_of_the_bound_molecule_e": 0.05, "binding_energy_eV": {"r²SCAN+rVV10": -0.9, "rev-vdW-DF2": -0.86, "optB88-vdW": -1.03, "HSE06-D3(BJ)": -0.96, "ωB97M-V": -0.9, "spread": "0.17 eV (19%)"}, "vibrations": "calculated", "desorption": {"log10_prefactor_per_second_at_250_C": 16.2, "log10_rate_constant_per_second": {"r²SCAN+rVV10": [6.8, 8.6, 9.8], "rev-vdW-DF2": [7.3, 9.0, 10.1], "optB88-vdW": [5.2, 7.4, 8.8], "HSE06-D3(BJ)": [6.1, 8.0, 9.3], "ωB97M-V": [6.9, 8.7, 9.9], "spread": [2.1, 1.6, 1.3]}}}, "fastest_reaction_by_r²SCAN+rVV10_at_250_C": {"equation": "OH* + pyrrole → NC₄H₄* + H₂O", "doubts": ["Its top is the highest structure on the lowest way through all that DFT's search calculated, and may be no true saddle.", "Some of these results are doubtful; see the notes after them."], "sort": "condensation of its N–H with the face's O–H group", "lengths_at_its_top_Å": {"N–H, parting": 1.44, "Si–O, parting": 1.74, "H–O, forming": 1.1, "Si–N, forming": 2.23}, "barrier_eV": {"r²SCAN+rVV10": 1.71, "rev-vdW-DF2": 1.68, "optB88-vdW": 1.73, "HSE06-D3(BJ)": 1.79, "ωB97M-V": 1.8, "spread": "0.12 eV (7%)"}, "top_eV": {"r²SCAN+rVV10": 0.81, "rev-vdW-DF2": 0.81, "optB88-vdW": 0.69, "HSE06-D3(BJ)": 0.82, "ωB97M-V": 0.9, "spread": "0.21 eV (26%)"}, "vibrations": "calculated", "log10_prefactor_per_second_at_250_C": 11.6, "notes_on_the_results": {"doubts": ["An approximate top stands in for its transition state, so its rate is rough."]}}, "log10_rate_of_the_fastest_reaction_per_site_per_second": {"r²SCAN+rVV10": [-8.6, -6.9, -5.6], "rev-vdW-DF2": [-8.7, -6.9, -5.7], "optB88-vdW": [-7.7, -5.8, -4.7], "HSE06-D3(BJ)": [-8.9, -7.0, -5.8], "ωB97M-V": [-9.7, -7.7, -6.4], "spread": [2.0, 1.9, 1.7]}, "other_reactions": [{"equation": "pyrrole → NC₄H₄* + H*, by N–H scission, opening one of the face's Si–O bonds", "r²SCAN+rVV10": {"top_eV": 1.3, "reaction_energy_eV": -0.05}}]}}, "inhibitor_layers": {"W(110)": {"form": "a layer of C₄H₄N from pyrrole, held by C–W and N–W bonds (pyrrole → C₄H₄N* + ½ H₂)", "molecules_in_the_cell": 7, "molecules_per_nm2": 4.7, "height_Å": 4.0, "bonds_to_the_face": {"C–W": {"for_each_molecule": 5.0, "mean_Å": 2.38}, "N–W": {"for_each_molecule": 0.6, "mean_Å": 2.09}}, "share_of_the_face_hidden_from_above": 0.97, "widest_opening_from_above_Å": 0.9, "widest_opening_with_one_missing_Å": 3.0, "energy_of_adding_the_first_eV": {"r²SCAN+rVV10": -2.07, "rev-vdW-DF2": -1.82, "optB88-vdW": -1.7, "spread": "0.37 eV (18%)"}, "loss_by_H₂O": {"equation": "C₄H₄N* + H₂O → pyrrole + OH*", "doubts": ["Some of these results are doubtful; see the notes after them."], "top_eV": {"r²SCAN+rVV10": 0.21, "rev-vdW-DF2": 0.3, "optB88-vdW": 0.36, "spread": "0.15 eV (71%)"}, "reaction_energy_with_the_by_product_in_the_gas_eV": {"r²SCAN+rVV10": 0.47, "rev-vdW-DF2": 0.2, "optB88-vdW": -0.04, "spread": "0.51 eV (109%)"}, "vibrations": "calculated", "log10_rate_per_molecule_per_second": {"r²SCAN+rVV10": [-0.9, -0.3, -0.1], "rev-vdW-DF2": [-1.7, -1.1, -0.7], "optB88-vdW": [-2.4, -1.7, -1.2], "spread": [1.5, 1.4, 1.1]}, "notes_on_the_results": {"doubts": ["The layer is crowded, in that its weakest molecule gains 1.8 eV less than a lone one in r²SCAN+rVV10. Any one molecule's loss can relieve that, so a fast loss may only thin the layer."]}}, "notes_on_the_results": {"doubts": ["At 200 °C, with the inhibitor at 100 Pa and what it gives off at 0.1 Pa, this layer's free energy is about 0.3 eV a cell above that of a layer of 6 molecules, by r²SCAN+rVV10 and a lone molecule's thermal terms. So it would fill only with more of the inhibitor, or less of that gas."]}}, "SiO₂": {"form": "a layer of C₄H₄N from pyrrole, held by N–Si bonds, in place of some of the face's OH (pyrrole + OH* → C₄H₄N* + H₂O)", "molecules_in_the_cell": 4, "molecules_per_nm2": 2.8, "height_Å": 2.8, "bonds_to_the_face": {"N–Si": {"for_each_molecule": 1.0, "mean_Å": 1.72}}, "share_of_the_face_hidden_from_above": 0.57, "widest_opening_from_above_Å": 4.4, "widest_opening_with_one_missing_Å": 6.9, "face's_protons_left_in_the_cell": {"O–H": 2}, "energy_of_adding_the_first_eV": {"r²SCAN+rVV10": 0.33, "rev-vdW-DF2": 0.31, "HSE06-D3(BJ)": 0.24, "ωB97M-V": 0.29}, "notes_on_the_results": {"doubts": ["By r²SCAN+rVV10 this form wouldn't be taken up in 100 s at 100 Pa and then stay for a second, between 100 and 300 °C, so the layer may not form.", "At 200 °C, with the inhibitor at 100 Pa and what it gives off at 0.1 Pa, this layer's free energy is about 1.1 eV a cell above that of the clean face, by r²SCAN+rVV10 and a lone molecule's thermal terms. So it would fill only with more of the inhibitor, or less of that gas."]}}}, "precursor_on_a_full_layer": {"W(110)": {"cell": "1.48 nm², with 147 atoms in the slab and its layer, 2×2 k-points and a cutoff of 510 eV", "whole_molecule": {"held_by": "no bond or hydrogen bond, going by distances", "shortest_distances_Å": {"its Cl to an inhibitor's H": 2.72}, "height_of_its_Hf_above_the_undisturbed_layer's_highest_heavy_atom_Å": 1.2, "bader_charge_of_the_bound_molecule_e": -0.02, "binding_energy_eV": {"r²SCAN+rVV10": -0.65, "rev-vdW-DF2": -0.55, "optB88-vdW": -0.76, "spread": "0.21 eV (32%)"}, "vibrations": "estimated", "desorption": {"log10_prefactor_per_second_at_250_C": 16.5, "log10_rate_constant_per_second": {"r²SCAN+rVV10": [10.1, 11.3, 12.2], "rev-vdW-DF2": [11.2, 12.2, 12.9], "optB88-vdW": [8.8, 10.3, 11.3], "spread": [2.4, 1.9, 1.6]}}}, "fastest_reaction_by_r²SCAN+rVV10_at_250_C": {"equation": "[C₄H₃N]H* + HfCl₄ → [C₄H₃N]HfCl₃* + HCl, where the inhibitor's group is in square brackets", "sort": "an attack at the inhibitor's own N–H", "lengths_at_its_top_Å": {"N–H, parting": 1.36, "H–Cl, forming": 2.16, "Hf–N, forming": 2.25}, "barrier_eV": {"r²SCAN+rVV10": 1.0, "rev-vdW-DF2": 1.22, "optB88-vdW": 1.46, "spread": "0.46 eV (46%)"}, "top_eV": {"r²SCAN+rVV10": 0.36, "rev-vdW-DF2": 0.66, "optB88-vdW": 0.7, "spread": "0.34 eV (94%)"}, "reaction_energy_with_the_by_product_in_the_gas_eV": {"r²SCAN+rVV10": 0.52, "rev-vdW-DF2": 0.71, "optB88-vdW": 0.63, "spread": "0.19 eV (37%)"}, "vibrations": "estimated", "log10_prefactor_per_second_at_250_C": 11.3, "notes_on_the_results": {"doubts": ["In the learned potential its products didn't keep the equation's bonds while they lay together on the surface, so only their energy apart is given."]}}, "log10_rate_of_the_fastest_reaction_per_site_per_second": {"r²SCAN+rVV10": [-5.9, -5.0, -4.4], "rev-vdW-DF2": [-9.6, -8.0, -6.9], "optB88-vdW": [-10.0, -8.3, -7.2], "spread": [4.1, 3.3, 2.8]}, "other_reactions": [{"equation": "HfCl₄ → HfCl₃* + Cl*", "r²SCAN+rVV10": {"top_eV": 0.62, "reaction_energy_eV": 0.29}, "notes_on_the_results": {"doubts": ["At 250 °C its product mostly falls back."]}}]}, "SiO₂": "It wasn't calculated, since this layer isn't shown to stay at any of these temperatures, by any of the methods."}, "precursor_on_a_layer_with_one_molecule_missing": {"W(110)": "Its search failed, or found no lasting reaction though the full layer's did, so no value is given.", "SiO₂": "It wasn't calculated, since this layer isn't shown to stay at any of these temperatures, by any of the methods."}, "comparison": {"about": "These are calculated steps on ideal slabs, and no forecast of whether or where a film grows, even where the methods agree. A rule that we built on such steps called 22 of 50 published cases of selective deposition rightly (44%), where always saying “no selectivity” gets 25. What follows comes from the same states as the rates above. The precursor's uptake is how often an empty site gains it for at least a second. Where the bound molecule stays that long, every collision is assumed to count, less any that a calculated saddle before that state turns back. Otherwise it's the collisions times the chance of its likeliest reaction that leaves its central atom there. It has a range where a product can fall back or carry that atom off, or where the whole molecule, if it ignored its neighbours, would fill most sites but leaves within a second, as the further step that uses that state up takes a second or no time. Where r²SCAN+rVV10 has a by-product leave within that second, its calculated exit is the further step, and gives no range. By our own criterion the inhibitor stays where a lone molecule takes the layer's form within 100 s at 100 Pa, and then can't return to the gas within a second. A form that loses an H to a metal, or an acidic one to a bare metallic nitride's N or a metal's adsorbed O (whose hop to the metal is assumed), stays instead unless it's over 0.2 eV uphill in free energy, with that H adsorbed or gone as H₂ at 0.1 Pa, and always where we lack the H's energy. The layer is then taken to be complete, unless heat removes one of its molecules, or takes one over the top of a scission on a metal (other than a β hydrogen's), within a second, which may only thin it, and the precursor then has no rate. Nor has it where a form that wouldn't last crosses such a top, or loses one of two fragments other than H, sooner than it returns to the gas. Otherwise, where no form stays the surface is taken to be clean, though a few molecules may still break there, and where only another form does, whose layer wasn't calculated, the precursor has no rate. A layer is full by our own cut-off on what a further molecule gains, and a missing molecule's site is as it was before the inhibitor came. Further bonds, cross-links and reactions of a molecule's leftover ligands are left out, and only a few sorts of loss were searched. A form that has given off a by-product is assumed not to return, though on a hydroxylated oxide it might, by taking a neighbouring OH's proton.", "the_inhibitor's_fate": {"W(110)": {"note": "These leave out its decomposition, which has no calculated rate.", "r²SCAN+rVV10": ["stays but may not fill its layer", "stays but may not fill its layer", "stays but may not fill its layer"], "rev-vdW-DF2": ["stays but may not fill its layer", "stays but may not fill its layer", "stays but may not fill its layer"], "optB88-vdW": ["stays unless it decomposes", "stays but may not fill its layer", "stays but may not fill its layer"]}, "SiO₂": {"r²SCAN+rVV10": ["reacts too slowly to stay", "reacts too slowly to stay", "reacts too slowly to stay"], "rev-vdW-DF2": ["reacts too slowly to stay", "reacts too slowly to stay", "reacts too slowly to stay"], "optB88-vdW": ["reacts too slowly to stay", "reacts too slowly to stay", "reacts too slowly to stay"], "HSE06-D3(BJ)": ["reacts too slowly to stay", "reacts too slowly to stay", "reacts too slowly to stay"], "ωB97M-V": ["reacts too slowly to stay", "reacts too slowly to stay", "reacts too slowly to stay"]}}, "log10_of_the_precursor's_uptake_on_W(110)_over_that_on_SiO₂": {"without the inhibitor": {"r²SCAN+rVV10": [0.0, 0.0, 0.0], "rev-vdW-DF2": [0.1, 0.4, 1.0], "optB88-vdW": [0.0, 0.0, 0.1], "spread": [0.1, 0.4, 1.0]}}, "at_250_C": {"the inhibitor": "By r²SCAN+rVV10, on W(110) the inhibitor stays but may not fill its layer, and on SiO₂ it reacts too slowly to stay. On W(110) H₂O removes a better-held molecule of the layer in about 10^0 s (C₄H₄N* + H₂O → pyrrole + OH*, +0.5 eV), which may only thin it, as it's crowded. What that leaves can differ from the calculated gap. On W(110) the full layer's free energy is about 0.4 eV a cell above that of 4 of its 7 molecules, with its by-product at 0.1 Pa, so it may not fill. On W(110) no rate is given for the layer's loss by heat. On SiO₂ the inhibitor's own barrier is rough, as its top is no saddle.", "without the inhibitor": "By r²SCAN+rVV10, on W(110) the precursor binds by 3.1 eV and stays, and is assumed to be taken up at every collision, which is an upper limit, as any barrier on its way in is left out. On SiO₂ the precursor is taken up by reacting (O–H* + HfCl₄ → O–HfCl₃* + HCl), at about 10^4 s⁻¹. Its calculated uptake is within tenfold on the two by all 3 methods. It's over 1 s⁻¹ on both by all 3 methods."}}}